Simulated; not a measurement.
{"formula": "PbS3", "space_group": "P2_1/m", "property": "dielectric response", "method": {"name": "r²SCAN perturbation theory for the field, and r²SCAN+rVV10 finite displacements for the vibrations, at 0 K", "program": "dft", "known_error": "In our tests of r²SCAN on salts of Pb or Bi, without spin–orbit coupling, the static permittivity was typically 17% from the measured one and up to 68% (12 crystals), and the electronic permittivity was typically 26% too low where it was over 10 (6 crystals)."}, "notes": ["The indices and the reflectance, at normal incidence, hold well below the gap and above the vibrations, and the polarisability is by Clausius and Mossotti's relation. A single permittivity is a mean over directions, and the single index and the reflectance follow from the mean electronic permittivity. The principal indices are listed lowest first, and the birefringence is their spread.", "Tensors have x along a and y in the plane of a and b, and a Born tensor is that of the atom at its site's listed position, with a row for each direction of the field. An element's sites are numbered in the structure's order.", "The listed frequencies are harmonic, at Γ and transverse, with each degenerate set given once. Stability away from Γ wasn't calculated.", "The remaining notes are on the crystal's structure and ground state.", "Without spin–orbit coupling, the gap in r²SCAN+rVV10 of a compound of Pb, Bi or Po can be far wider than the real one, as it is in PbTe and Bi₂Te₃."], "values": {"static_permittivity": 24.7, "electronic_permittivity": 11.7, "ionic_permittivity": 13.0, "refractive_index": 3.43, "principal_refractive_indices": [2.799, 3.673, 3.728], "birefringence": 0.929, "reflectance_below_the_gap": 0.3, "electronic_polarisability_Å3_per_formula_unit": 19.0, "static_permittivity_tensor": [[38.7, 0, -5.3], [0, 19.3, 0], [-5.3, 0, 16.2]], "electronic_permittivity_tensor": [[9.05, 0, -2.43], [0, 13.5, 0], [-2.43, 0, 12.7]], "born_charges_e": [{"site": "Pb", "mean": 3.03, "tensor": [[4.33, 0, -0.18], [0, 2.99, 0], [-0.01, 0, 1.78]]}, {"site": "S1", "mean": 0.33, "tensor": [[0.77, 0, -0.22], [0, 0.47, 0], [-2.03, 0, -0.24]]}, {"site": "S2", "mean": 0.0, "tensor": [[-0.9, 0, 0.12], [0, 0.05, 0], [1.73, 0, 0.83]]}, {"site": "S3", "mean": -3.36, "tensor": [[-4.2, 0, 0.28], [0, -3.51, 0], [0.3, 0, -2.38]]}], "infrared_active_frequencies_cm-1": [35, 45, 62, 88, 103, 191, 195, 261, 659], "permittivity_that_each_adds": [0.32, 0.1, 0.2, 0.0, 9.88, 0.04, 1.83, 0.5, 0.09], "other_optical_frequencies_cm-1": [41, 47, 47, 81, 193, 210, 219, 232, 241, 249, 300, 712], "highest_polar_longitudinal_frequency_cm-1": 665}, "structure": {"cell": {"a": 5.619, "b": 4.015, "c": 9.341, "beta": 105.21}, "sites": [["Pb", "2e", 0.1986, 0.25, 0.3607], ["S", "2e", 0.3483, 0.25, 0.861], ["S", "2e", 0.6947, 0.25, 0.9429], ["S", "2e", 0.7241, 0.25, 0.4414]], "relaxed_in": "r²SCAN+rVV10", "starting_structure": "a calculated one from the Alexandria database"}, "ground_state": {"method": "r²SCAN+rVV10", "program": "dft", "energy_above_hull_meV_per_atom": 84, "magnetic_order": "none"}, "notes_on_the_results": {"notes": ["Light that passes straight through the layers has indices of 2.930 and 3.673, which differ by 0.743. The least direct gap is only 0.45 eV in r²SCAN, whose gaps are usually too narrow, and spin–orbit coupling is left out, so the electronic permittivity and the figures that follow from it may be far off.", "For a field straight across the layers the static permittivity is 16.2. Of the 13.0 that the ions add to the mean permittivity, 9.88 comes from the vibration at 103 cm⁻¹ (kinetic energy 86% S and 14% Pb) and 1.83 from that at 195 cm⁻¹ (89% S and 11% Pb). The lowest vibration that adds 0.1 or more is at 35 cm⁻¹ (82% S and 18% Pb), and adds 0.32. The polar vibrations' mean frequency, weighted by what each adds and taken over inverse squares, is 98 cm⁻¹.", "The lowest optical vibration's kinetic energy is 82% S and 18% Pb, and the highest one's 100% S.", "The structure's symmetry forbids piezoelectricity."]}, "run_times": {"this_property": ["r²SCAN+rVV10 finite-difference Γ-point phonons with their ground state (8 atoms, 180 k-points): 58 s on 16 vCPUs (AMD EPYC).", "r²SCAN DFPT permittivity and Born charges with their ground state (8 atoms, 180 k-points, further k-points of its own for the field's response): 80 s on 16 vCPUs (AMD EPYC).", "Together these used 37 vCPU-minutes."]}}